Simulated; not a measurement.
{"property": "formation energy and charge levels of a defect in a 2D semiconductor or insulator", "host": "monolayer ZrNCl (β)", "formula": "ZrNCl", "defect": "P on a site of N", "symbol": "P_N", "series": ["Atoms on a site of N, in monolayer ZrNCl, with what is put in changing", "Monolayers with P on the site of an anion, with the host changing"], "method": "Plane-wave PAW DFT in our DFT code, on a free-standing monolayer that repeats only in its plane, with no symmetry and no vibrations. r²SCAN+rVV10 made 65 rough relaxations in a cell of 72 sites at one k-point, from different sites, remade bonds, random moves and net spins, and from the lowest neutral shapes among 120 relaxations in the learned potential PET-MAD and in another. r²SCAN+rVV10 relaxed the lowest few at each charge in the main cell of 162 sites at Γ, and HSE06, which has no dispersion here, relaxed the lowest few of those, and each charge's shape at the next. r²SCAN+rVV10 also tried HSE06's lowest. rev-vdW-DF2 relaxed only r²SCAN+rVV10's lowest, or failing that HSE06's. Each of these three functionals has its own lattice, which is held. Forces were brought under 0.025 eV/Å. The charges from −2 to +2 were tried. The screened hybrid is a single point on HSE06's structure. It is r²SCAN with a share of exact exchange that follows the sheet's calculated screening, from 16% at short range to 100% at long range. Spin–orbit coupling is only in the values that name it, which are single points with any moment along the normal. Each listed charge's lowest state in the main cell was tested by our DFT code's search for lower electronic states. A charged cell is corrected to a lone defect by our own form of the dielectric-slab correction (after Komsa and others, Phys. Rev. X 4, 031044), with r²SCAN+rVV10's static polarisabilities and the far atoms' potentials.", "lab_check_and_known_error": "This kind missed its lab check for levels, sites and ionisation energies, and passed it for the type of doping. The levels were measured by tunnelling in Mo and W dichalcogenides on substrates, while these sheets are free, and are themselves uncertain by 0.1 to 0.35 eV. With spin–orbit shifts added, HSE06's one-electron levels missed 21 measured depths by 0.30 eV on average (14% of the gap, against a mark of 10%), mostly by being shallower, and ordered 87% of clearly different pairs rightly. Its charge transition levels missed 12 by 0.29 eV (15%), the screened hybrid's by 0.27 (14%), and both ordered only 55% rightly. HSE06 had the measured type of doping in 24 of 26 cases, and the site, shape or spin in 10 of 14, some of them measured on thicker crystals, and two hosts' ionisation energies missed by 3% on average. Before doubtful measurements were set aside those were 25 of 29, 10 of 15 and, for three hosts, 6%. No formation energy was checked against a measurement. In r²SCAN+rVV10, and mostly in Mo and W dichalcogenides, a cell about twice as large moved formation energies and levels by 0.02 eV on average (under 1% of the mean energy or gap), though a shallow carrier's can move by 0.2. In that functional VASP repeated 49 formation energies to 0.02 eV on average (0.7% of their mean size), and 99 levels to under 0.01 eV (0.3% of the gap). In 59 cases from across this kind, a search with three times the starts found an HSE06 state that was over 0.1 eV lower (4% of a typical gap) at 10 of 195 charges, by up to 0.85 eV, though at none in a Mo or W dichalcogenide.", "definitions": "A defect counts as named while its guests stay near their sites and no other atom leaves its own by most of a bond. Other defects of the same atoms, such as swaps, weren't searched in full. Charge transition levels are thermodynamic, between the lowest shapes and spins found at each charge, and include the weakly screened energy of charging a sheet in vacuum. Of the band gaps, only the screened hybrid's and G₀W₀'s have that energy too, so a level just beyond another method's edge (a negative depth) can be inside a free sheet's gap. The screened hybrid's depths can be a few tenths of an eV too large, as its gap is mostly wider than G₀W₀'s and lacks spin–orbit coupling. A substrate or a dielectric would narrow the gap, and make donors and acceptors shallower. A carrier spreads over the cell if its mean weight on the outer half of the atoms is over 60% of that on all. A charge that is only such a carrier isn't counted, and a method that doesn't hold a charge has no value for its levels. A defect that is positive at mid-gap acts as a donor, and one that is negative as an acceptor, while a neutral one may still be a deep trap. There two charges are given where a level lies within 0.1 eV, and a neutral defect's spread carrier counts as given up. The screening length is 2π times the in-plane polarisability. One-electron levels are Kohn–Sham eigenvalues above that method's valence band, aligned by the far atoms with no charge correction. They're among the ten bands on either side of the last filled one, less those that spread over the cell. Without spin or spin–orbit coupling each holds two electrons. HSE06's solid reservoirs have r²SCAN+rVV10's cells, which are scaled to its own minimum unless they hold layers, chains or molecules. In a limit that is rich in one of the host's elements, the monolayer sets the other's, and no further compound is considered. A method in which the monolayer is unstable against its elements has no such limits. Heights count from the bent sheet, and nearest atoms are in Å from the defect's middle, with z along the normal. Moments are Hirshfeld's. A small v is a vacancy.", "notes": ["At the charge -1, HSE06 didn't hold a further electron at the defect.", "At the charge -2, r²SCAN+rVV10 didn't hold a further electron at the defect.", "The charge +3 wasn't tried, and may be stable too."], "host_values": {"lattice_constants_Å": {"HSE06": [3.604], "r²SCAN+rVV10": [3.604], "rev-vdW-DF2": [3.609]}, "bonds_in_HSE06_Å": {"Zr–N": [2.13, 2.15], "Zr–Cl": [2.75]}, "band_gap_eV": {"HSE06": 2.89, "screened hybrid": 3.88, "r²SCAN+rVV10": 2.19, "rev-vdW-DF2": 1.91, "r²SCAN+rVV10 with spin–orbit coupling": 2.19, "G₀W₀ from r²SCAN, on HSE06's structure": 3.54}, "valence_band_from_the_vacuum_eV": {"HSE06": -7.43, "screened hybrid": -7.97, "r²SCAN+rVV10": -6.95, "rev-vdW-DF2": -6.88, "r²SCAN+rVV10 with spin–orbit coupling": -6.95}, "static_screening_length_in_r²SCAN+rVV10_Å": 63.2, "carriers_trapped_by_the_perfect_sheet": {"about": "In the same cells and methods, the sheet with no defect was searched for a pair of holes or of electrons that traps itself, from joined atoms and broken bonds, and in HSE06 for a single carrier, from a few distortions. A positive depth means that they are lower trapped than in the band, and a negative one that the state is metastable. No barrier to trapping was calculated, and none of this was checked against a measurement.", "states": [{"carriers": "two holes", "structure_in_HSE06": "Of the host's atoms, these have drawn together: N–N from 2.69 to 1.55 Å.", "transition": "(+2/0)", "above_the_valence_band_eV": {"HSE06": -0.13, "screened hybrid": 0.3, "r²SCAN+rVV10": -0.67}}]}, "formation_energy_eV_per_formula_unit": {"HSE06": -5.98, "r²SCAN+rVV10": -6.49, "rev-vdW-DF2": -5.94}}, "formation_energy_when_neutral_eV": {"from black P and N₂ gas": {"HSE06": 4.01, "r²SCAN+rVV10": 4.32, "rev-vdW-DF2": 4.07}}, "charge_with_the_Fermi_level_at_mid_gap": {"HSE06": "+2 or 0", "screened hybrid": "+2 or 0", "r²SCAN+rVV10": "0", "rev-vdW-DF2": "0"}, "charges_stable_within_the_gap": {"HSE06": [2, 0], "screened hybrid": [2, 0]}, "charge_transition_levels": [{"transition": "(+2/+1)", "from_the_vacuum_eV": {"HSE06": -5.52, "screened hybrid": -5.62, "r²SCAN+rVV10": -5.63, "rev-vdW-DF2": -5.77, "r²SCAN+rVV10 with spin–orbit coupling": -5.63}, "above_the_valence_band_eV": {"HSE06": 1.91, "screened hybrid": 2.35, "r²SCAN+rVV10": 1.31, "rev-vdW-DF2": 1.11, "r²SCAN+rVV10 with spin–orbit coupling": 1.31}, "below_the_conduction_band_eV": {"HSE06": 0.98, "screened hybrid": 1.53, "r²SCAN+rVV10": 0.88, "rev-vdW-DF2": 0.8, "r²SCAN+rVV10 with spin–orbit coupling": 0.88}, "notes_on_the_results": {"caution": ["In HSE06 the charge +1 is never the lowest (negative U)."]}}, {"transition": "(+1/0)", "from_the_vacuum_eV": {"HSE06": -6.6, "screened hybrid": -6.63, "r²SCAN+rVV10": -6.53, "rev-vdW-DF2": -6.58, "r²SCAN+rVV10 with spin–orbit coupling": -6.53}, "above_the_valence_band_eV": {"HSE06": 0.83, "screened hybrid": 1.34, "r²SCAN+rVV10": 0.42, "rev-vdW-DF2": 0.29, "r²SCAN+rVV10 with spin–orbit coupling": 0.42}, "below_the_conduction_band_eV": {"HSE06": 2.06, "screened hybrid": 2.54, "r²SCAN+rVV10": 1.77, "rev-vdW-DF2": 1.62, "r²SCAN+rVV10 with spin–orbit coupling": 1.77}, "notes_on_the_results": {"caution": ["In HSE06 the charge +1 is never the lowest (negative U)."]}}, {"transition": "(+2/0)", "from_the_vacuum_eV": {"HSE06": -6.06, "screened hybrid": -6.13, "r²SCAN+rVV10": -6.08, "rev-vdW-DF2": -6.18, "r²SCAN+rVV10 with spin–orbit coupling": -6.08}, "above_the_valence_band_eV": {"HSE06": 1.37, "screened hybrid": 1.84, "r²SCAN+rVV10": 0.87, "rev-vdW-DF2": 0.7, "r²SCAN+rVV10 with spin–orbit coupling": 0.86}, "below_the_conduction_band_eV": {"HSE06": 1.52, "screened hybrid": 2.04, "r²SCAN+rVV10": 1.33, "rev-vdW-DF2": 1.21, "r²SCAN+rVV10 with spin–orbit coupling": 1.33}}], "agreement_of_the_methods": "HSE06, r²SCAN+rVV10 and rev-vdW-DF2 agree on the sign of the formation energy from the elements, and span 0.31 eV, or 7% of the largest. HSE06, screened hybrid, r²SCAN+rVV10 and rev-vdW-DF2 agree on its charge at mid-gap, though a level lies close to there. From the vacuum, the 4 functionals' (+2/+1) levels span 0.25 eV, or 9% of HSE06's gap. From the vacuum, the 4 functionals' (+1/0) levels span 0.10 eV, or 3% of HSE06's gap. From the vacuum, the 4 functionals' (+2/0) levels span 0.12 eV, or 4% of HSE06's gap.", "states": [{"charge": 2, "method": "HSE06", "net_spin_μB": 0, "structure": "One P lies 0.24 Å inwards and 0.65 Å sideways from a site of N, with 1 N at 1.76 Å and 4 Zr at 2.48, 2.56 and 2.64 (×2) Å. From it, that site's other neighbours are 2 N at 2.94 Å and 1 Cl at 3.35 Å. Of the host's atoms, these have drawn apart: N–Zr from 2.15 to 3.16 Å. The sheet bends by 0.2 Å across the cell.", "Bader_charges_e": ["P -0.33"], "one_electron_levels_in_the_gap_eV": {"HSE06": ["0.34: filled, 40% on P, 28% on N, 23% on Zr, 9% on Cl"], "r²SCAN+rVV10 with spin–orbit coupling": ["0.23 (×2): filled"]}, "charge_correction_eV": 3.49, "nearest_atoms": ["P 0.00 0.00 0.64", "N 0.89 -0.51 -0.79", "Zr -2.46 -0.77 1.20", "Zr -0.56 2.52 1.20", "Zr 1.64 -0.95 2.24", "Zr -0.74 0.43 -1.78", "Cl -2.14 1.24 2.89", "N -2.38 -0.66 -0.96", "N -0.62 2.40 -0.96", "N 1.36 -2.68 1.07", "N 3.00 0.16 1.07", "Cl -0.58 -1.82 3.36", "Cl 1.29 1.42 3.36", "Zr 1.23 -2.73 -1.13", "Zr 2.98 0.30 -1.13", "N 1.23 3.44 0.83", "N -2.36 -2.78 0.83", "N -2.38 3.47 0.77", "N -4.20 0.33 0.77", "Zr -0.54 -3.79 1.39", "Zr 3.02 2.36 1.39", "N 3.00 2.30 -0.75", "N -0.50 -3.75 -0.75", "Zr -2.36 -2.79 -1.33", "Zr 1.23 3.44 -1.33", "Zr -4.18 2.42 1.21"]}, {"charge": 1, "method": "HSE06", "net_spin_μB": 1, "structure": "One P lies 0.35 Å outwards from a site of N, with 4 Zr at 2.43 (×3) and 2.65 Å. From it, that site's other neighbours are 3 N at 2.86 Å and 1 Cl at 2.98 Å.", "largest_moments_μB": ["P 0.40", "Zr 0.12", "N 0.06", "N 0.06", "N 0.06", "Cl 0.05", "Cl 0.05"], "Bader_charges_e": ["P -0.94"], "one_electron_levels_in_the_gap_eV": {"HSE06": ["0.32: up, filled, 31% on N, 30% on P, 24% on Cl, 15% on Zr", "1.68: down, empty, 36% on P, 25% on Zr, 20% on N, 19% on Cl"], "r²SCAN+rVV10 with spin–orbit coupling": ["0.20: filled", "1.01: empty"]}, "charge_correction_eV": 0.86, "nearest_atoms": ["P 0.00 0.00 1.28", "Zr 0.00 0.00 -1.37", "Zr -2.10 -1.21 1.47", "Zr 2.10 -1.21 1.47", "Zr 0.00 2.42 1.47", "N -1.77 -1.02 -0.72", "N 1.77 -1.02 -0.72", "N 0.00 2.05 -0.72", "Cl 1.93 1.12 3.25", "Cl -1.94 1.11 3.25", "Cl 0.00 -2.23 3.25", "N 1.83 3.22 0.93", "N -1.84 3.22 0.93", "N 3.70 -0.02 0.93", "N -1.87 -3.19 0.93", "N 1.87 -3.19 0.93", "N -3.70 -0.02 0.93", "Zr 1.81 -3.12 -1.23", "Zr 3.61 -0.01 -1.23", "Zr -1.80 3.13 -1.23", "Zr 1.80 3.13 -1.23", "Zr -1.81 -3.12 -1.23", "Zr -3.61 -0.01 -1.23", "Zr 0.00 -4.18 1.37", "Zr -3.62 2.09 1.37", "Zr 3.62 2.09 1.37"], "next_states_found": [{"higher_by_eV": {"HSE06": 0.04}, "net_spin_μB": 1, "structure": "One P lies 0.31 Å inwards and 0.59 Å sideways from a site of N, with 1 N at 1.86 Å and 4 Zr at 2.46 (×2) and 2.58 (×2) Å. From it, that site's other neighbours are 2 N at 2.90 Å and 1 Cl at 3.55 Å. Of the host's atoms, these have drawn apart: N–Zr from 2.15 to 3.01 Å."}]}, {"charge": 0, "method": "HSE06", "net_spin_μB": 0, "structure": "One P lies 0.39 Å outwards from a site of N, with 4 Zr at 2.41 (×3) and 2.53 Å. From it, that site's other neighbours are 3 N at 2.95 Å and 1 Cl at 3.08 Å.", "Bader_charges_e": ["P -1.25"], "one_electron_levels_in_the_gap_eV": {"HSE06": ["0.62: filled, 35% on P, 24% on Cl, 21% on N, 20% on Zr"], "r²SCAN+rVV10 with spin–orbit coupling": ["0.50 (×2): filled"]}, "nearest_atoms": ["P 0.00 0.00 1.33", "Zr 0.00 0.00 -1.20", "Zr -2.08 -1.20 1.46", "Zr 2.08 -1.20 1.46", "Zr 0.00 2.40 1.46", "N -1.83 -1.06 -0.72", "N 1.83 -1.06 -0.72", "N 0.00 2.12 -0.72", "Cl 2.06 1.19 3.29", "Cl -2.06 1.18 3.29", "Cl 0.00 -2.37 3.29", "N -1.87 -3.21 0.94", "N -1.85 3.22 0.94", "N 1.87 -3.21 0.94", "N 3.71 -0.01 0.94", "N 1.85 3.22 0.93", "N -3.72 -0.01 0.93", "Zr -1.80 3.13 -1.22", "Zr 1.81 -3.12 -1.22", "Zr 3.61 -0.01 -1.22", "Zr 1.80 3.13 -1.22", "Zr -1.82 -3.12 -1.22", "Zr -3.61 -0.01 -1.22", "Zr -3.63 2.09 1.39", "Zr 3.63 2.09 1.39", "Zr 0.00 -4.19 1.39"]}], "run_times": ["r²SCAN+rVV10 single point in our DFT code (72 atoms): 18 s on 4 vCPUs (AMD EPYC).", "r²SCAN+rVV10 rough relaxations of the search, up to eight in turn, in our DFT code, 14 runs (72 atoms): 37 to 1,331 s each on 4 vCPUs (AMD EPYC 9755).", "relaxations with a learned potential, and not DFT (72 atoms): 9 s on one shared H100.", "relaxations with the learned potential PET-MAD, and not DFT (72 atoms): 165 s on 16 vCPUs (AMD EPYC).", "r²SCAN+rVV10 single point in our DFT code, 5 runs (162 atoms): 46 to 194 s each on 16 vCPUs (AMD EPYC, AMD EPYC 9755).", "r²SCAN+rVV10 relaxation in our DFT code, 7 runs (162 atoms): 127 to 314 s each on 16 vCPUs (AMD EPYC 9755, Intel Xeon 6975P-C).", "HSE06 single point in our DFT code (162 atoms): 19 s on one H200.", "HSE06 relaxation in our DFT code, 9 runs (162 atoms): 15 to 36 s each on one H100.", "HSE06 search for a lower electronic state in our DFT code, 4 runs (162 atoms): 42 to 57 s each on one H100.", "r²SCAN+rVV10 search for a lower electronic state in our DFT code, 4 runs (162 atoms): 396 to 590 s each on 16 vCPUs (AMD EPYC 9755, Intel Xeon 6975P-C).", "screened hybrid single point in our DFT code (162 atoms): 34 s on one H200.", "screened hybrid single point with a search for a lower electronic state in our DFT code, 3 runs (162 atoms): 58 to 116 s each on one H100.", "rev-vdW-DF2 single point in our DFT code (162 atoms): 36 s on 16 vCPUs (AMD EPYC).", "rev-vdW-DF2 relaxation with a search for a lower electronic state in our DFT code, 3 runs (162 atoms): 134 to 392 s each on 16 vCPUs (AMD EPYC 9755).", "r²SCAN+rVV10 spin–orbit single point in our DFT code (162 atoms): 17 s on one H200.", "r²SCAN+rVV10 spin–orbit single point with a search for a lower electronic state in our DFT code, 3 runs (162 atoms): 24 to 41 s each on one H100."]}